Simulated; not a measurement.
{"step": "MoCp(CO)(NO)* → MoCp(NO)* + CO*", "abbreviations": {"Cp": "cyclopentadienyl, C5H5"}, "face": "Mo(110)", "about": "Part of a network of reactions for the thermal atomic layer deposition of Mo on itself. The slab was cut from the crystal at rev-vdW-DF2's lattice (a = 3.149 Å), and is 6.7 Å thick, with its lowest 50% of atoms held. In rev-vdW-DF2's tests of this slab with Cl, CO and an adatom, a finer k-mesh than the energies' moved an energy of adsorption by up to 0.03 eV (1.5%), a wider cell (where the site was the same) by 0.02 eV (0.8%), and more held layers by 0.02 eV (0.9%), where the percentages are of those energies' mean size. ", "method": "Plane-wave PAW DFT in our DFT code. rev-vdW-DF2 made the structures and vibrations, from starts that learned potentials proposed, and r²SCAN+rVV10, optB88-vdW and RPBE are single points on those structures. optB88-vdW is close kin to rev-vdW-DF2, so their agreement shows little, and RPBE has no dispersion, so it binds large fragments too weakly. A star marks what is adsorbed. Each fragment is alone in its cell on a clean face, where a film that grows is crowded and rough. Energies are electronic, with no zero-point energy unless they say so. The slab is Mo100, with its lowest 50 atoms held, in a cell of 1.75 nm² by 25 Å, with a dipole correction. Its k-mesh is 2×2 shifted for structures and 3×3 for energies, which are extrapolated from a Gaussian smearing of 0.2 eV. Each energy had a search for lower electronic states. rev-vdW-DF2's also tested for a magnet, and the other methods have spin only where it found one. Wavenumbers are with the slab held still, so by the reduced mass the stretch of a bond to one of its atoms is too low, by up to about half where that atom is much the lighter. Reactants and products are each at their lowest found, and apart, from runs that aren't among those timed here. Atoms count as bonded within 1.22 times the sum of their covalent radii plus 0.1 Å, and hollows of different stacking aren't told apart.", "search": "The learned potential PET-MAD began 18 scans and 40 guesses with the bonds half made, and refined the lowest, which it also tried at 24 other places. Another learned potential climbed from 32 copies of the lowest tops. DFT tried 3 of the lowest paths, and a lower one may exist. Moves between sites and conformers are taken to be faster than the step. One calculator jumped between all these structures, which is the likely cause of any warning on its trajectory's energy.", "known_errors": ["Against 15 barriers of small molecules on Ru, Rh, Ir and NiAl, derived from measurements (three are those of functionals that match molecular beams, one of them RPBE), the mean absolute error was 0.41 eV (46% of the mean size) in rev-vdW-DF2, 0.50 (55%) in r²SCAN+rVV10, 0.35 (39%) in optB88-vdW and 0.16 (18%) in RPBE. On average rev-vdW-DF2 put the 7 from the gas 0.56 eV (77%) too low, the 5 splittings on the surface 0.29 eV (31%) too low and the 3 recombinations 0.28 eV (22%) too high. In rev-vdW-DF2, 29 differences between them of over 0.2 eV (0.87 on average) were 58% off, and 86% had the right sign. So rev-vdW-DF2 missed our pass mark (0.2 eV and 25%, with differences under 50% off and 85% right in sign). RPBE met it. Trends between faces are barely tested. No measured case had a halogen, a precursor or a large ligand, or was on Mo or a silicide.", "In all 26 whole reactions that were checked against tabulated enthalpies (of metal halides, carbonyls and RuO₄), all four methods put the way from the gaseous precursor to the film too far uphill, by a mean 1.6 to 1.9 eV a molecule (47% to 57% of the mean size). Their spread doesn't show this error, and how it's shared among the steps is unknown.", "A random 162 steps were searched again on PET-MAD alone, about three times as hard and from another seed. In rev-vdW-DF2 its top was over 0.1 eV lower (about 14% of a typical barrier) in 24, and that much higher in 11. Only 10 of the lower ones were converged saddles that lead to the products, and those were at most 0.5 eV lower.", "As a test of the program alone, VASP made r²SCAN+rVV10 single points on the same structures for 1099 steps of smaller fragments without spin. Its barriers differed from our DFT code's by a mean 0.004 eV (0.6% of their mean size), and by at most 0.03."], "outcome": "The top is a saddle that was converged on DFT's forces, with a negative curvature along its mode. DFT relaxations from its two sides gave the structures before and after it. Those could stop at 0.05 eV/Å, so either may be a shelf and no true minimum.", "top_above_the_reactants_eV": {"rev-vdW-DF2": 0.92, "r²SCAN+rVV10": 1.02, "optB88-vdW": 0.86, "RPBE": 0.69, "range": "0.33 eV, 38% of their mean size (0.16 eV without RPBE)"}, "reaction_energy_eV": {"rev-vdW-DF2": 0.85, "r²SCAN+rVV10": 0.84, "optB88-vdW": 0.83, "RPBE": 0.71, "range": "0.14 eV, 17% of their mean size (0.02 eV without RPBE)", "signs": "agree"}, "rates": {"about": "By transition-state theory, at kT/h over the highest in free energy of the top and the two sides, with no tunnelling, diffusion or count of equivalent paths. Where two fragments meet, a constant is per site, and is to be multiplied by both coverages. The adsorbate's atoms vibrate harmonically on a rigid slab, with imaginary modes and those under 50 cm⁻¹ raised to that, which understates the entropy of what is loosely bound.", "°C": [200, 300, 400], "forward": {"rev-vdW-DF2_zero_point_change_to_the_top_eV": 0.0, "rev-vdW-DF2_prefactor_over_the_top_at_300_°C_per_s": "1.8e+13", "log10_rate_constant_per_s": {"rev-vdW-DF2": [3.4, 5.2, 6.4], "r²SCAN+rVV10": [2.4, 4.3, 5.7], "optB88-vdW": [4.1, 5.8, 6.9], "RPBE": [5.9, 7.2, 8.1], "range": [3.5, 2.9, 2.4], "range_without_RPBE": [1.7, 1.5, 1.2]}}, "backward": {"rev-vdW-DF2_zero_point_change_to_the_top_eV": 0.04, "rev-vdW-DF2_prefactor_over_the_top_at_300_°C_per_s": "3.1e+12", "log10_rate_constant_per_s": {"rev-vdW-DF2": [11.2, 11.4, 11.6], "r²SCAN+rVV10": [10.1, 10.5, 10.8], "optB88-vdW": [11.8, 11.9, 12.0], "RPBE": [12.2, 12.3, 12.3], "range": [2.1, 1.8, 1.5], "range_without_RPBE": [1.7, 1.4, 1.2]}}}, "in_rev-vdW-DF2": {"apart": {"MoCp(CO)(NO)*": "Mo to 4 Mo; C to 3 Mo; O to 2 Mo (×2); N to 3 Mo", "MoCp(NO)*": "Mo to 4 Mo; C to 1 Mo; N to 3 Mo; O to 2 Mo", "CO*": "C to 2 Mo; O to 1 Mo"}, "along_the_path": {"before": {"eV_against_the_top_on_the_structures_mesh": -0.89, "parting_Mo1–C12_Å": 2.05, "bonded": "Mo to 4 Mo; C to 3 Mo; O to 1 Mo; N to 3 Mo; O to 2 Mo"}, "top": {"eV_against_the_top_on_the_structures_mesh": 0.0, "parting_Mo1–C12_Å": 2.98, "bonded": "Mo to 4 Mo; C to 2 Mo; N to 3 Mo; O to 2 Mo"}, "after": {"eV_against_the_top_on_the_structures_mesh": -0.14, "parting_Mo1–C12_Å": 3.6, "bonded": "Mo to 4 Mo; C to 3 Mo; N to 3 Mo; O to 2 Mo"}}, "at_the_top": {"bonds_to_the_slab_Å": {"Mo1–Mo(s)": [2.59, 2.6, 2.93, 3.03], "C12–Mo(s)": [2.02, 2.66], "N14–Mo(s)": [2.03, 2.19, 2.35], "O15–Mo(s)": [2.09, 2.33]}, "own_bonds_Å": {"Mo1–C2": 2.34, "Mo1–C4": 2.35, "C2–C4": 1.43, "Mo1–C6": 2.37, "C4–C6": 1.42, "Mo1–C8": 2.36, "C6–C8": 1.43, "Mo1–C10": 2.34, "C2–C10": 1.43, "C8–C10": 1.43, "C12–O13": 1.19, "Mo1–N14": 2.06, "N14–O15": 1.46}, "bader_charge_e": -1.62, "bader_charges_e": {"Mo1": 0.81, "C2": -0.13, "C4": -0.12, "C6": -0.12, "C8": -0.14, "C10": -0.13, "C12": 0.46, "O13": -1.13, "N14": -0.79, "O15": -0.69}, "work_function_eV": {"clean": 4.84, "with_it": 4.57}, "d_band_centre_of_the_bonded_atoms_when_clean_eV": -0.2, "largest_move_of_a_slab_atom_Å": 0.19, "wavenumbers_cm-1": "49i 48 56 60 88 122 129 155 232 294 316 326 330 337 352 364 395 452 526 575 579 697 779 792 804 814 820 872 883 994 995 1044 1049 1104 1244 1342 1346 1408 1409 1742 3133 3137 3147 3149 3158", "structure_Å": "Mo1 0.00 0.00 2.05; C2 0.50 -0.12 4.33; H3 1.40 0.37 4.70; C4 -0.79 0.47 4.21; H5 -1.06 1.49 4.46; C6 -1.67 -0.50 3.65; H7 -2.73 -0.36 3.42; C8 -0.92 -1.69 3.41; H9 -1.31 -2.63 3.03; C10 0.42 -1.45 3.83; H11 1.25 -2.16 3.78; C12 2.88 -0.75 1.85; O13 3.44 -0.46 2.86; N14 -0.53 1.86 1.35; O15 -0.99 3.20 1.74; Mo(s) -0.79 -1.46 0.07; Mo(s) -1.81 1.05 0.01; Mo(s) 1.94 -1.38 0.18; Mo(s) 1.08 1.20 0.02; Mo(s) 4.67 -1.47 0.03; Mo(s) 0.16 3.71 0.07; Mo(s) -2.60 3.72 0.13"}}, "notes": ["Whatever has over nine atoms other than H is in a wider cell than the rest. Each energy is taken against its own cell's clean slab."], "run_times": ["a search for a fragment's poses with the learned potential PET-MAD (115 atoms): 879 s on 16 vCPUs (AMD EPYC).", "a search for a step's saddles with the learned potential PET-MAD (115 atoms): 735 s on 16 vCPUs (AMD EPYC).", "rev-vdW-DF2 search for a saddle and its ends in our DFT code, with the learned potential PET-MAD choosing the steps, 2 runs (115 atoms): 1,208 to 2,871 s each on 16 vCPUs (AMD EPYC).", "rev-vdW-DF2 relaxation of a slab in our DFT code (100 atoms): 112 s on 16 vCPUs (AMD EPYC).", "rev-vdW-DF2 single point on a slab in our DFT code, with a search for lower electronic states, 3 runs (100 to 115 atoms): 64 to 817 s each on 16 vCPUs (AMD EPYC).", "r²SCAN+rVV10 single point on a slab in our DFT code, with a search for lower electronic states, 2 runs (100 to 115 atoms): 253 to 369 s each on 16 vCPUs (AMD EPYC).", "optB88-vdW single point on a slab in our DFT code, with a search for lower electronic states, 2 runs (100 to 115 atoms): 78 to 170 s each on 16 vCPUs (AMD EPYC).", "RPBE single point on a slab in our DFT code, with a search for lower electronic states, 2 runs (100 to 115 atoms): 63 to 134 s each on 16 vCPUs (AMD EPYC).", "searches for saddles and their ends with a learned potential, and not DFT (115 atoms): 10 s on one shared H100.", "rev-vdW-DF2 force constants of an adsorbate by finite differences in our DFT code, 3 runs (115 atoms): 1,269 to 2,122 s each on 16 vCPUs (AMD EPYC)."]}